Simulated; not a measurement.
{"formula": "Sc2Zr2N3", "space_group": "C2/m", "property": "plasma frequency and Fermi velocity", "method": {"name": "r²SCAN", "program": "The DFT code and BoltzTraP2 26.3.1", "known_error": "In our tests on 28 metals, its plasma frequencies missed the measured ones by 13% in the median and were mostly too high, most of all in the magnets Fe and FeSn, at 1.7 and 2.6 times the measured."}, "notes": ["BoltzTraP2 interpolated the bands from 531 irreducible k-points. The sums over the Fermi surface are at 300 K, without spin–orbit coupling. The plasma frequency is Drude's, unscreened. All electrons are taken to have one mean free path λ, which isn't calculated. Correlations that make electrons heavier are left out."], "structure": {"cell": {"a": 10.711, "b": 3.237, "c": 5.571, "beta": 101.11}, "sites": [["Sc", "4i", 0.3734, 0, 0.1184], ["Zr", "4i", 0.1334, 0, 0.3643], ["N", "2a", 0, 0, 0], ["N", "4i", 0.2491, 0, 0.7554]], "relaxed_in": "r²SCAN", "starting_structure": "a calculated one from the Alexandria database"}, "values": {"plasma_frequency_eV": 3.06, "rms_fermi_velocity_1e5_m_per_s": 3.95, "resistivity_times_mean_free_path_1e-16_ohm_m2": 21.9, "lowest_plasma_frequency_eV": 2.84, "highest_plasma_frequency_eV": 3.27, "resistivity_times_mean_free_path_along_best_axis_1e-16_ohm_m2": 19.6, "resistivity_times_mean_free_path_along_worst_axis_1e-16_ohm_m2": 23.3}, "ground_state": {"method": "r²SCAN", "program": "dft", "energy_above_hull_meV_per_atom": 77, "magnetic_order": "none"}, "notes_on_the_results": {"notes": ["The plasma frequency is 3.27 eV at 28° from [101], 3.06 along b and 2.84 at 8° from [10−1], with a root mean square of 3.06. On their own k-mesh, these sums have 0.31 states per eV and atom at the Fermi level.", "The resistivity times λ is 19.6 × 10⁻¹⁶ Ω m² at 17° from [101], 23.2 along b and 23.3 at 18° from [10−1], with a harmonic mean of 21.9."]}, "run_times": {"this_property": ["r²SCAN single point with band energies, 3 runs (7 atoms, 432 k-points): from 6 s (bands at 218 k-points) to 11 s (bands at 531 k-points) on 16 vCPUs (AMD EPYC), summing to 23 s.", "BoltzTraP2, band interpolation and Boltzmann transport, 2 runs (7 atoms, 3 bands): 3 s (218 irreducible k-points) and 3 s (531 irreducible k-points) on 4 vCPUs (Intel Xeon).", "Together these used 6.5 vCPU-minutes."]}}